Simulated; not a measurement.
{"formula": "La2SbO", "space_group": "P4/nmm", "property": "electric field gradients and quadrupole couplings", "method": {"name": "r²SCAN+rVV10", "program": "dft", "known_error": "In our tests on 74 crystals, 83 quadrupole couplings of various elements lay typically 10% from the measured ones, and within 25% four times in five, though small ones can be far off."}, "notes": ["The gradients are for atoms at rest. Vzz is the tensor's principal value of largest size. A coupling is the size of eQVzz/h, for the isotope's tabulated quadrupole moment Q (Stone, IAEA, INDC(NDS)-0833, 2021). A site's number counts its element's sites in the structure's order.", "Spin–orbit coupling is left out, which can move the gradients at and beside Sb. In our tests it moved some heavy elements' by next to nothing, and Bi's in Bi₂Se₃ by over half."], "caution": "Some of these results are doubtful; see the notes after them.", "structure": {"origin_choice": 2, "cell": {"a": 4.708, "c": 9.261}, "sites": [["La", "2a", 0.75, 0.25, 0], ["La", "2c", 0.25, 0.25, 0.345], ["Sb", "2c", 0.25, 0.25, 0.7066], ["O", "2c", 0.25, 0.25, 0.0857]], "relaxed_in": "r²SCAN+rVV10", "starting_structure": "a calculated one from the Alexandria database"}, "values": {"sites": {"La1": {"Vzz_1e21_V_per_m2": 10.0, "asymmetry": 0.0, "isotope": "139La", "quadrupole_coupling_size_MHz": 50.0, "highest_NQR_line_MHz": 10.7}, "La2": {"Vzz_1e21_V_per_m2": -11.4, "asymmetry": 0.0, "isotope": "139La", "quadrupole_coupling_size_MHz": 56.8, "highest_NQR_line_MHz": 12.2}, "Sb": {"Vzz_1e21_V_per_m2": -0.66, "asymmetry": 0.0, "Vzz_axis": "along c (along its bonds to La and O)", "isotope": "121Sb", "quadrupole_coupling_size_MHz": 8.64, "highest_NQR_line_MHz": 2.59}, "O": {"Vzz_1e21_V_per_m2": -0.73, "asymmetry": 0.0, "isotope": "17O", "quadrupole_coupling_size_MHz": 0.452, "highest_NQR_line_MHz": 0.136}}}, "ground_state": {"method": "r²SCAN+rVV10", "program": "dft", "energy_above_hull_meV_per_atom": 7, "magnetic_order": "none"}, "notes_on_the_results": {"notes": ["By Löwdin's projections, Sb's p orbital along the axis of Vzz holds 1.31 electrons, and the two across it 1.31 each on average. These counts move charge from anions to cations, so they compare only between sites with like neighbours, and to about 0.03 electron. In our tests an imbalance of under 0.2 electron followed the gradient poorly.", "At La1, La2 and O, a coarser mesh of k-points may change the gradient by up to a quarter, or by 0.04 × 10²¹ V/m² where it is small."]}, "run_times": {"this_property": ["r²SCAN+rVV10 single point with electric field gradients, 2 runs (8 atoms): 9 s (968 k-points) and 15 s (1,960 k-points) on 16 vCPUs (AMD EPYC).", "r²SCAN+rVV10 single point (8 atoms, 432 k-points): 20 s on 4 vCPUs (AMD EPYC).", "Together these used 7.7 vCPU-minutes."]}}